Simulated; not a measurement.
{"formula": "AgIn2SbTe2", "space_group": "Cmc2_1", "property": "point defect", "of": {"defect": "Ag on In's site"}, "method": {"name": "r²SCAN+rVV10 supercell at one k-point, searched from several starting structures in PBEsol, corrected for its size, and set against HSE06's band edges", "program": "VASP 6.6.1, with our DFT code for the band edges and the permittivity, and pydefect 0.10.1 for the correction"}, "notes": ["Only the nearest neighbours are listed, so longer bonds may be left out.", "The remaining notes are on the crystal's structure and ground state.", "r²SCAN+rVV10 puts Cu's and Ag's filled d levels too high, so such a compound's gap is typically 0.6 to 1.1 eV too narrow, and can close."], "caution": "Some of these results are doubtful; see the notes after them.", "values": {"host_band_gap_eV": 0.47, "stable_charges": [0, -1, -2], "further_charges_may_be_stable": true, "transition_levels": [{"charges": "0/-1", "above_valence_band_eV": null, "below_conduction_band_eV": null}, {"charges": "-1/-2", "above_valence_band_eV": 0.3, "below_conduction_band_eV": 0.18}], "formation_energy_with_fermi_level_at_valence_band_top_eV": {"0": null, "-1": 0.92, "-2": 1.21}, "formation_energy_with_fermi_level_in_mid_gap_eV": 0.68, "growth_for_these_energies": {"favours_the_defect": "most", "chemical_potentials_from_elements_at_0_K_eV": {"Ag": 0.0, "In": -0.45}, "in_equilibrium_with": ["the phases into which the crystal would decompose, in its place", "solid InTe (structure by analogy)", "solid AgInTe₂ from the Materials Project"]}, "opposite_growth": {"chemical_potentials_from_elements_at_0_K_eV": {"Ag": 0.0, "In": -0.4}, "in_equilibrium_with": ["the phases into which the crystal would decompose, in its place", "elemental Ag", "elemental Sb", "solid InSb from the Materials Project"], "adds_to_formation_energy_eV": 0.05}, "unpaired_electrons": {"-1": 1, "-2": 0}}, "structure": {"cell": {"a": 13.727, "b": 7.895, "c": 7.571}, "sites": [["Ag", "4a", 0, 0.1789, 0], ["In", "8b", 0.154, 0.3202, 0.4859], ["Sb", "4a", 0, 0.1376, 0.3532], ["Te", "8b", 0.168, 0.3369, 0.8666]], "relaxed_in": "r²SCAN+rVV10", "starting_structure": "a calculated one from the Alexandria database"}, "ground_state": {"method": "r²SCAN+rVV10", "program": "our DFT code", "energy_above_hull_meV_per_atom": 85, "magnetic_order": "none"}, "notes_on_the_results": {"notes": ["Charges from 0 to −4 were calculated, in a supercell of 48 atoms whose images lie 10.9 Å apart. There, at one mean-value k-point, away from Γ, VASP relaxed 15 defect structures with PBEsol, and then, with r²SCAN+rVV10, the best at each charge that the defect held. A relaxation stops, often at its first step in the second functional, once it is predicted to gain under 4 meV more in the first or 8 meV in the second, and that gain is counted. One that runs out of steps may have up to 50 meV left. The size correction (after Kumagai and Oba) uses a static permittivity of 13.1 to 16.0 by axis, from our DFT code's perturbation theory with r²SCAN. That functional gives this crystal a direct gap of only 0.37 eV, so the permittivity is a rough one, from a coarse k-mesh that avoids the points of high symmetry.", "Aligned by the mean electrostatic potential, HSE06's valence-band top lies 0.17 eV below r²SCAN+rVV10's, and its conduction-band bottom 0.07 eV above r²SCAN+rVV10's, whose gap is 0.23 eV with the supercell's settings. These values leave out spin–orbit coupling, which narrows the ground state's gap by 0.08 eV. Unless it is said below, a deep level stays put while those edges move, so its depth changes by that edge's shift.", "The level (0/−1) isn't given: a further hole may well be held like the one before it, but this method can't show how deeply. It isn't known whether the defect can turn positive. At a charge of −1 the hole has a wide orbital made of the band's own states, so that hole's energy is counted from the valence-band top, and moves with it from r²SCAN to HSE06.", "At a charge of −2, it has 1 Sb at 2.68 Å and 3 Te at 2.77 to 2.83 Å, where In had 1 Sb at 2.75 Å and 3 Te at 2.86 to 2.89 Å. At a charge of −1, with one unpaired electron, it has 1 Sb at 2.74 Å and 3 Te at 2.77 Å, where In had 1 Sb at 2.75 Å and 3 Te at 2.86 to 2.89 Å, and lies 0.3 Å off the site.", "These energies put the crystal 85 meV per atom above its competing phases of other formulas, so it is taken as level with them, which narrows the chemical potentials' range or fixes them.", "The following capture's numbers are only for information, and aren't settled, since a carrier has a wide orbital, which so small a cell confines. At a charge of −2 the defect can capture a hole from the valence-band top, which frees 0.30 eV. The atoms then move, by 3.9 amu^½ Å in mass-weighted distance, and give 0.10 eV to phonons, so the emission peaks at 0.20 eV. Of that relaxation, 0.03 eV is the correction for the cell's size, mostly for the ions' polarisation beyond it. The motion and its forces are only those within the cell. They relax too little within the cell for the phonons' energy to be told from noise, but by a classical estimate the band is 0.17 eV wide at half its height at 300 K. As it came, that energy is 14 meV, for a Huang–Rhys factor of 7.1, which is only for information. The two states' parabolas cross 0.10 eV up, which is the classical barrier to capture without light. Any error in HSE06's gap passes into these energies.", "Where Ag has a partly filled d or f shell, its levels are less sure, since r²SCAN misplaces such a shell. That near the conduction-band bottom, and at so high a charge, (−1/−2) may not lie in the gap at all, given the error of the correction for the cell's size.", "These further numbers aren't settled. By r²SCAN+rVV10's own states, at 0, −1 and −2, (0/−1) lies 0.09 eV inside the valence band. A carrier in a wide orbital is counted from its band edge there, and moves with it from r²SCAN to HSE06. The energy of so spread a hole depends on the cell. At its one k-point, the perfect crystal's highest filled level lies 0.34 eV below the valence-band top.", "These numbers aren't settled, and are only for information. With the Fermi level at the valence-band top, the formation energy came out at 0.85 eV or less at a charge of 0. A bound isn't a run's energy, but that of the next charge with a weakly bound carrier added.", "No growth is in equilibrium with so unstable a crystal. Its own atoms' chemical potentials are on average 0.08 eV higher than those that are used, and one element's may be many times that, which would shift the formation energies, but not the levels."], "on_the_method": {"known_error": "This sort of defect wasn't checked systematically, but donors' levels deeper than 0.1 eV were 0.4 eV from measured ones on average, and anion vacancies' 0.6 eV; formation energies were 0.5 eV off for Schottky and Frenkel pairs, nearly all in halides, and a like calculation of neutral oxygen vacancies was 0.8 eV off."}}, "run_times": {"this_property": ["Our DFT code, r²SCAN single point, 2 runs (12 atoms): 17 s (3×3×3 k-mesh) and 32 s (96 k-points) on 4 vCPUs (AMD EPYC).", "Our DFT code, r²SCAN single point with band energies (12 atoms, 72 k-points, bands at 76 k-points): 24 s on 16 vCPUs (AMD EPYC).", "Our DFT code, r²SCAN single point with band energies, 5 runs (12 atoms, 72 k-points): from 34 s (bands at 7 k-points) to 37 s (bands at 10 k-points) on 4 vCPUs (AMD EPYC), summing to 2.9 min.", "Our DFT code, HSE06 single point with band energies, 2 runs (12 atoms, 36 k-points): 3.8 min (bands at 4 k-points) and 5.8 min (bands at 3 k-points) on 16 vCPUs (Intel Xeon).", "Our DFT code, HSE06 single point (12 atoms, 36 k-points): 4.2 min on 16 vCPUs (Intel Xeon).", "Our DFT code, r²SCAN single point with band energies (12 atoms, 60 k-points, bands at 4 k-points): 22 s on 4 vCPUs (Intel Xeon).", "Our DFT code, r²SCAN DFPT permittivity and Born charges with their ground state (12 atoms, 3×3×3 k-mesh): 3.1 min on 16 vCPUs (AMD EPYC).", "Our DFT code, r²SCAN DFPT Γ-point phonons with their ground state (12 atoms, 3×3×3 k-mesh): 54 min on 16 vCPUs (Intel Xeon).", "pydefect, finite-size charge corrections, 16 runs: 2 to 4 s each on 4 vCPUs (Intel Xeon), summing to 43 s.", "Its runs, timed or not, include those on the perfect crystal, and any on an element, but not those behind its hull of competing phases."]}}